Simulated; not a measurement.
{"material": "amorphous Ge₇Se₆₈S₂₅", "nominal_atomic_percent": {"Ge": 7.0, "S": 25.0, "Se": 68.0}, "how_its_cells_were_made": "A learned potential (a NEP) cooled 6 melts of about 100 atoms (starting temperature 1200 K) at 0.7 K/ps, under 0.3 GPa, and another, PET-MAD, annealed them. VASP, in r²SCAN+rVV10 without spin, then relaxed each glass's atoms and volume at 0 K. The melts were cooled under a load, which was chosen to bring six trial glasses near their measured densities. So fast a quench leaves more disorder than a real glass has, and the composition may really crystallise or unmix.", "cells": 6, "density": {"method": "The volume that VASP's r²SCAN+rVV10 gave after the learned potential's quench.", "known_error": "It was about 4% under the measured density in 32 chalcogenide glasses and films.", "g_per_cm3": 3.69}, "thermal_conductivity": {"method": "Calculated by the harmonic theory of Allen and Feldman, in r²SCAN+rVV10 without spin, by our plane-wave PAW DFT code. That relaxed each cell's atoms again at its volume, to 0.003 eV/Å, and found its force constants by perturbation theory, at 300 eV and Γ. They were interpolated to 4×4×4 wavevectors, with the long-ranged forces of the Born charges. A mode's diffusivity sums its couplings to the others by the heat flux, and we gave that sum's delta function a Gaussian's standard deviation of 0.39 to 0.41 meV, which is four spacings of the lower half of the modes. The modes have Bose–Einstein statistics, and the structure is frozen at every temperature. Anharmonicity, the long free paths of sound waves, any electrons' heat and a film's interfaces are left out.", "known_error": "It usually reads low, and it failed its check on changes. For about 35 chalcogenide glasses and films at room temperature, it gave a median of about 0.75 of the measured value, and 0.6 to 1.15 for eight in ten. Most bulk selenides read about 0.7, as did Ge₂Sb₂Te₅, the best-measured film, while one laboratory's films and two Te-rich glasses mostly read high. It followed the changes among bulk Ge–Ga–Se glasses, but among like tellurides it did worse than assuming none. Other temperatures are unchecked, and many such glasses soften or crystallise below 600 K.", "numerical_tests": "In tests on about ten chalcogenide cells, another k-point moved the value at 300 K by up to 4%, and the recommended 500 eV by about 1% at most. Leaving out the Born charges' forces lowered it by 2 to 6%. VASP's force constants, with our own sum, gave 7% more in one cell. Twice the atoms moved GeSe₂'s by −1 ± 3%.", "cautions": ["Some of these results are doubtful; see the notes after them."], "at_300_k_w_per_m_k": 0.127, "its_standard_error_over_the_cells": 0.004, "by_cell_at_300_k_w_per_m_k": {"1": 0.137, "2": 0.133, "3": 0.119, "4": 0.136, "5": 0.112, "6": 0.129}, "thermal_diffusivity_at_300_k_mm2_per_s": 0.0992, "by_temperature_w_per_m_k": {"100 K": 0.119, "150 K": 0.124, "200 K": 0.126, "250 K": 0.127, "300 K": 0.127, "400 K": 0.128, "500 K": 0.128, "600 K": 0.129}, "notes_on_the_results": {"cautions": ["In cells 3 and 5, some interpolated modes away from Γ are imaginary, and are left out."]}}, "minimum_thermal_conductivity": {"method": "Cahill and Pohl's formula, for comparison, with the speeds of sound from Voigt's averages of VASP's r²SCAN+rVV10 elastic constants. For those a learned potential proposed how the ions follow a strain.", "known_error": "It reads high. For about 35 chalcogenides, the value at 300 K was a median 1.3 times the measured one, and 1.1 to 2.1 for eight in ten. Such cells' Young's moduli average about 14% under the measured ones, so the speeds are probably a little low.", "longitudinal_and_transverse_speeds_km_per_s": [2.05, 1.08], "at_300_k_w_per_m_k": 0.24, "at_high_temperature_w_per_m_k": 0.24}, "thermodynamics": {"method": "Our harmonic sums over the same r²SCAN+rVV10 modes of our DFT code, at constant volume.", "known_error": "They weren't checked against measurements. They leave out anharmonicity, expansion, the glass transition and the configurational entropy.", "heat_capacity_j_per_g_k": {"100 K": 0.246, "150 K": 0.296, "200 K": 0.323, "250 K": 0.338, "300 K": 0.348, "400 K": 0.358, "500 K": 0.364, "600 K": 0.366}, "vibrational_entropy_at_300_k_j_per_k_and_mole_of_atoms": 41.0, "zero_point_energy_mev_per_atom": 29.7}, "vibrations": {"method": "Our sums over the same harmonic r²SCAN+rVV10 modes and Allen–Feldman diffusivities of our DFT code, with the cells pooled. A participation ratio is 1 where all atoms share a mode's energy equally.", "known_error": "They weren't checked against measurements. In four cells of various glasses, VASP's wavenumbers agreed within about 5 cm⁻¹ (root mean square). So small a cell describes the lowest band poorly, and overstates a localised mode's participation ratio.", "columns": ["per cent of the modes", "their mean diffusivity in mm²/s", "per cent of the conductivity at 300 K", "their mean participation ratio at Γ", "per cent of the infrared intensity at Γ, by the Born charges of every cell"], "by_wavenumber_per_cm": {"0 to 50": [19.9, 0.258, 55.3, 0.43, 1.5], "50 to 100": [22.3, 0.132, 31.5, 0.4, 5.6], "100 to 150": [15.4, 0.06, 9.7, 0.26, 6.2], "150 to 200": [6.6, 0.013, 0.9, 0.08, 4.9], "200 to 250": [10.2, 0.011, 1.1, 0.09, 14.9], "250 to 300": [10.3, 0.008, 0.8, 0.06, 19.5], "300 to 350": [5.7, 0.006, 0.3, 0.04, 19.4], "350 to 400": [7.5, 0.005, 0.3, 0.04, 23.8], "400 to 450": [1.1, 0.001, 0.0, 0.02, 2.7], "450 to 500": [0.7, 0.0, 0.0, 0.02, 0.9], "500 to 550": [0.1, 0.0, 0.0, 0.02, 0.7]}}, "dielectric_response": {"method": "Perturbation theory in r²SCAN+rVV10 by our DFT code, on one shifted k-point, with the ions' part from the harmonic modes at Γ. One soft mode can dominate that part in a cell, so these are medians over every cell.", "known_error": "These weren't checked against measurements, and defect levels in a quenched cell's gap can inflate them. In 99 chalcogenide cells the electronic constant was a median 6% above that of a method in VASP, and the static one 9%.", "electronic_dielectric_constant": 6.38, "static_dielectric_constant": 7.41, "mean_born_charges_e": {"Ge": 2.39, "S": -0.49, "Se": -0.05}}, "run_times": ["r²SCAN+rVV10 relaxation, perturbation theory with a field and Allen–Feldman sums in our DFT code, 6 runs (100 atoms): 956 to 1,378 s each on 16 vCPUs (AMD EPYC)."]}